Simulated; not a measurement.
{"formula": "InMo4S8", "space_group": "F-43m", "property": "infrared spectrum", "method": {"name": "r²SCAN, from the harmonic vibrations at Γ and the Born charges, with those charges from Berry phases, and with the electronic permittivity in PBEsol+U (U = 4.38 eV on Mo)", "program": "dft", "known_error": "In our tests of r²SCAN on 200 measured infrared and Raman lines of 41 crystals, half of the frequencies were within 1.6% and nine in ten within 7%, soft ones worst, but no intensity was compared with a measurement; none of those tests was on a magnet."}, "notes": ["By symmetry, the optical modes are 3A1 + 3E, seen in Raman spectra alone; 6T2, seen in both Raman and infrared spectra; and 3T1, seen in neither.", "Only a few kinds of bond are examined in naming a mode's motion, so it may also stretch others.", "The magnetic order has less symmetry than the atoms, and the modes are averaged over its domains, so any splitting that it causes is left out.", "The lines are at their harmonic, transverse frequencies. Stability away from Γ wasn't calculated. Intensities are areas, averaged over directions and for a mole of the formula as it's written. A relative one has the largest as 100, and is null where symmetry forbids the line. Only the main shares of the kinetic energy are given.", "The remaining notes are on the crystal's structure and ground state.", "r²SCAN can choose the wrong magnetic order, or give one to a crystal that really has none."], "caution": "Some of these results are doubtful; see the notes after them.", "structure": {"cell": {"a": 9.938}, "sites": [["In", "4a", 0, 0, 0], ["Mo", "16e", 0.3988, 0.3988, 0.3988], ["S", "16e", 0.1407, 0.1407, 0.1407], ["S", "16e", 0.6313, 0.6313, 0.6313]], "relaxed_in": "r²SCAN", "starting_structure": "a guess, made by putting other elements into a known structure and scaling its cell"}, "values": {"infrared_active_lines": 6, "strongest_line_cm-1": 277, "its_intensity_km_per_mol": 790, "total_intensity_km_per_mol": 1038, "highest_polar_longitudinal_frequency_cm-1": 457, "lines": [{"frequency_cm-1": 112, "symmetry": "T2", "relative_intensity": 2, "raman_active": true, "kinetic_energy": "In 66%, Mo 18%, S 16%"}, {"frequency_cm-1": 119, "symmetry": "T1", "relative_intensity": null, "raman_active": false, "kinetic_energy": "Mo 58%, S 42%"}, {"frequency_cm-1": 171, "symmetry": "T2", "relative_intensity": 3, "raman_active": true, "kinetic_energy": "Mo 70%, S 26%"}, {"frequency_cm-1": 177, "symmetry": "E", "relative_intensity": null, "raman_active": true, "kinetic_energy": "Mo 69%, S 31%"}, {"frequency_cm-1": 229, "symmetry": "T1", "relative_intensity": null, "raman_active": false, "kinetic_energy": "S 99%", "motion": "stretches Mo–S"}, {"frequency_cm-1": 264, "symmetry": "E", "relative_intensity": null, "raman_active": true, "kinetic_energy": "S 99%", "motion": "stretches Mo–S"}, {"frequency_cm-1": 277, "symmetry": "T2", "relative_intensity": 100, "raman_active": true, "kinetic_energy": "S 80%, Mo 18%", "motion": "stretches Mo–S"}, {"frequency_cm-1": 280, "symmetry": "A1", "relative_intensity": null, "raman_active": true, "kinetic_energy": "Mo 94%"}, {"frequency_cm-1": 320, "symmetry": "T2", "relative_intensity": 0, "raman_active": true, "kinetic_energy": "S 82%, Mo 17%"}, {"frequency_cm-1": 345, "symmetry": "E", "relative_intensity": null, "raman_active": true, "kinetic_energy": "S 70%, Mo 30%", "motion": "stretches Mo–S"}, {"frequency_cm-1": 346, "symmetry": "T1", "relative_intensity": null, "raman_active": false, "kinetic_energy": "S 58%, Mo 42%", "motion": "stretches Mo–S"}, {"frequency_cm-1": 372, "symmetry": "T2", "relative_intensity": 25, "raman_active": true, "kinetic_energy": "S 88%", "motion": "stretches In–S"}, {"frequency_cm-1": 410, "symmetry": "A1", "relative_intensity": null, "raman_active": true, "kinetic_energy": "S 100%", "motion": "stretches In–S"}, {"frequency_cm-1": 441, "symmetry": "A1", "relative_intensity": null, "raman_active": true, "kinetic_energy": "S 94%", "motion": "stretches Mo–S"}, {"frequency_cm-1": 457, "symmetry": "T2", "relative_intensity": 0, "raman_active": true, "kinetic_energy": "S 74%, Mo 26%", "motion": "stretches Mo–S"}]}, "ground_state": {"method": "r²SCAN", "program": "dft", "energy_above_hull_meV_per_atom": 17, "magnetic_order": "ferromagnetic", "kind_of_order_is_decided_in_this_method": false}, "notes_on_the_results": {"notes": ["HSE06 gave no electronic permittivity. The response to a field didn't converge with the k-points of our usual mesh, and no finer one was run. So PBEsol stood in for HSE06, with a U of 4.38 eV on Mo. In our tests PBEsol+U's value was 8 to 34% above HSE06's in seven magnets, and 81% in one with a narrow gap, so it doesn't compare well with another crystal's in HSE06.", "The Born charges, as means over directions and each element's atoms, are 2.72 for In, 0.60 for Mo and −0.64 for S. A line's dipole needn't follow from the mean Born charges, since their principal values run from −0.07 to 1.95 for Mo and from −1.37 to 0.14 for S. A flat surface's strongest phonon polariton, at which the permittivity is −1, lies at 285 cm⁻¹.", "In this method a strain lowers the structure's energy, so it is mechanically unstable, and these values are for it undistorted.", "The remaining notes are on the crystal's structure and ground state.", "The magnetic order is undecided, since the lowest states are too close to rank with confidence.", "A distortion to a lower symmetry strains the crystal by up to 1.0% and shifts atoms by up to 0.04 Å, which is averaged out in the structure that is given.", "In r²SCAN, a gap as narrow as this crystal's is often half the real one, or less."]}, "run_times": {"this_property": ["r²SCAN finite-difference Γ-point phonons with their ground state (13 atoms, 192 k-points, spin-polarised): 8.3 min on 16 vCPUs (AMD EPYC).", "r²SCAN single point with Berry-phase polarisation, 28 runs (13 atoms, 6×6×6 k-mesh, spin-polarised): 13 to 67 s each on 16 vCPUs, summing to 15 min.", "HSE06 single point (13 atoms, 45 k-points, spin-polarised): 40 s on 16 vCPUs (AMD EPYC).", "HSE06 DFPT permittivity and Born charges with their ground state (13 atoms, 45 k-points, spin-polarised): 39 min on 32 vCPUs (Intel Xeon).", "PBEsol+U single point, 5 runs (13 atoms, spin-polarised): from 7 s (3×3×3 k-mesh, light settings) to 21 s (192 k-points) on 4 vCPUs (AMD EPYC), summing to 73 s.", "PBEsol+U search for the lowest filling of the orbitals, 2 runs (13 atoms, 16 k-points, spin-polarised, light settings): 6 s to 1.9 min each on 4 vCPUs (AMD EPYC).", "PBEsol+U single point with band energies (13 atoms, 192 k-points, bands at 54 k-points, spin-polarised): 9 s on 16 vCPUs (AMD EPYC).", "PBEsol+U single point with band energies (13 atoms, 192 k-points, bands at 5 k-points, spin-polarised): 23 s on 4 vCPUs (AMD EPYC).", "PBEsol+U DFPT permittivity and Born charges with their ground state (13 atoms, 5×5×5 k-mesh, further k-points of its own for the field's response, spin-polarised): 48 s on 16 vCPUs (AMD EPYC).", "Together these used 28 vCPU-hours."]}}